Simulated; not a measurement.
{"formula": "La3AgZn", "space_group": "Cmcm", "property": "Bader charges", "method": {"name": "r²SCAN, with Bader's analysis of the density", "program": "our DFT code", "known_error": "In our tests on over 100 crystals, our DFT code's and VASP's mean charges of an element differed by 0.01 e in the median, and by about 0.3 e at most, in perchlorates, where our DFT code's match a calculation with all the electrons."}, "notes": ["Sites are numbered by element in the order of the structure's list, and are given only where an element's atoms differ by 0.05 e or more.", "A Bader charge is not an oxidation state: in a salt it's usually smaller, and in an alloy it also counts how the atoms share the space.", "Our own script averages the atoms' charges, and gives any maximum of the density on a bond between two like atoms of a non-metal or metalloid to those atoms.", "Electrons between the atoms, as in an electride, count as an atom's unless the density has a maximum there."], "caution": "The crystal's structure or ground state is in some doubt; see the notes after the results.", "values": {"mean_charges_e": {"La": 0.87, "Ag": -1.38, "Zn": -1.22}, "charges_of_unlike_sites_e": {"La1": 0.68, "La2": 1.21, "La3": 0.71}, "mean_basin_volumes_Å3": {"La": 29.1, "Ag": 31.1, "Zn": 28.8}}, "structure": {"cell": {"a": 5.397, "b": 20.226, "c": 5.397}, "sites": [["La", "4c", 0, 0.0656, 0.25], ["La", "4c", 0, 0.2496, 0.25], ["La", "4c", 0, 0.4325, 0.25], ["Ag", "4c", 0, 0.6556, 0.25], ["Zn", "4c", 0, 0.8457, 0.25]], "relaxed_in": "r²SCAN", "starting_structure": "a calculated one from the Alexandria database"}, "ground_state": {"method": "r²SCAN", "program": "our DFT code", "energy_above_hull_meV_per_atom": 19, "magnetic_order": "ferrimagnetic", "kind_of_order_is_decided_in_this_method": false}, "notes_on_the_results": {"notes": ["The remaining notes are on the crystal's structure and ground state.", "The magnetic order is undecided, since the lowest states are too close to rank with confidence. DFT often gives a metal weak moments that the real one lacks, so this one's may not be real."]}, "run_times": {"this_property": ["Our DFT code, r²SCAN single point with Bader charges (20 atoms, 160 k-points, spin-polarised): 96 s on 16 vCPUs (AMD EPYC)."]}}